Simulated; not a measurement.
{"formula": "CsLi2TeI", "space_group": "I4mm", "property": "spin–orbit splittings at the band edges", "method": {"name": "r²SCAN with spin–orbit coupling", "program": "dft", "known_error": "In our tests on 11 semiconductors with no atom heavier than tellurium, r²SCAN's split-off energies were typically 5% under the measured ones (in Carrier and Wei, arXiv:cond-mat/0403409), while its gaps are usually too narrow, and its spin splittings have had only one test against measurement (Sakano et al., arXiv:1205.3005)."}, "notes": ["The bands, and so the gap, were made self-consistent with spin–orbit coupling, with no atom moved.", "Coordinates of k are in the reciprocal axes of the conventional cell.", "The remaining notes are on the crystal's structure and ground state.", "The gap in r²SCAN+rVV10 is typically 20 to 30% too narrow, by our tests.", "With spin–orbit coupling a gap in r²SCAN+rVV10 is usually too narrow, so it needn't be nearer the real one than the gap without."], "structure": {"cell": {"a": 4.654, "c": 15.233}, "sites": [["Cs", "2a", 0, 0, 0], ["Li", "4b", 0, 0.5, 0.2295], ["Te", "2a", 0, 0, 0.639], ["I", "2a", 0, 0, 0.3441]], "relaxed_in": "r²SCAN+rVV10", "starting_structure": "a calculated one from the Alexandria database"}, "values": {"r²SCAN_gap_without_the_coupling_eV": 3.27, "r²SCAN_gap_with_the_coupling_eV": 3.1, "valence_top_at": "Γ", "conduction_bottom_at": "zone-boundary point k = (0, 0, 1)", "valence_spin_splitting_meV": 0, "valence_spin_splitting_coefficient_α_eV_Å": "under 0.05", "conduction_spin_splitting_meV": 0, "conduction_spin_splitting_coefficient_α_eV_Å": "under 0.05"}, "ground_state": {"method": "r²SCAN+rVV10", "program": "dft", "energy_above_hull_meV_per_atom": 55, "magnetic_order": "none"}, "notes_on_the_results": {"notes": ["Without the coupling, neither edge is a threefold level that lies clear of the other bands, so no split-off energy is given.", "Spins at the valence edge: the band's two branches lie within 1 meV of each other. Near Γ they have no splitting that is linear in k, or one with a coefficient under 0.05 eV Å.", "Spins at the conduction edge: the band's two branches lie within 1 meV of each other. Near the zone-boundary point k = (0, 0, 1) they have no splitting that is linear in k, or one with a coefficient under 0.05 eV Å. The fit gives about 0.040, which is too small to be resolved here."]}, "run_times": {"this_property": ["r²SCAN single point, 2 runs (5 atoms): 5 s (75 k-points) and 9 s (243 k-points) on 4 vCPUs (Intel Xeon).", "r²SCAN single point with band energies, 2 runs (5 atoms, 75 k-points): 6 s (bands at 10 k-points) and 10 s (bands at 56 k-points) on 4 vCPUs (Intel Xeon).", "r²SCAN+SOC single point with band energies (5 atoms, 75 k-points, with a search for the band edges over many further k-points): 10 s on 16 vCPUs (Intel Xeon).", "Together these used 4.7 vCPU-minutes."]}}